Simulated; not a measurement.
{"formula": "Gd2ZnTiO6", "space_group": "P2_1/c", "property": "electronic permittivity and Born charges", "method": {"name": "HSE06 perturbation theory, with the ions held, on the structure from r²SCAN, in its magnetic order", "program": "dft", "known_error": "In our tests of HSE06 on 15 magnetic insulators, beside four in which it gave no value or didn't finish, the electronic permittivity was typically 6% from the measured one, and no crystal's mean error was much over 10%, except in two compounds of Eu, whose values were 20 and 51% too high."}, "notes": ["The indices and the reflectance, at normal incidence, hold well below the gap and above the vibrations, and the polarisability is by Clausius and Mossotti's relation. A single permittivity is a mean over directions, and the single index and the reflectance follow from the mean electronic permittivity. The principal indices are listed lowest first, and the birefringence is their spread.", "Tensors have x along a and y in the plane of a and b, and a Born tensor is that of the atom at its site's listed position, with a row for each direction of the field. An element's sites are numbered in the structure's order.", "The structure's stability wasn't tested in HSE06.", "The remaining notes are on the crystal's structure and ground state.", "In a wide-gap oxide of Ti, V, Nb, Ta, Mo or W, the gap in r²SCAN is typically 0 to 15% below the measured edge of absorption, by our tests.", "r²SCAN can choose the wrong magnetic order, or give one to a crystal that really has none."], "structure": {"cell": {"a": 5.356, "b": 5.66, "c": 9.328, "beta": 124.57}, "sites": [["Gd", "4e", 0.2311, 0.0666, 0.7484], ["Zn", "2a", 0, 0, 0], ["Ti", "2d", 0.5, 0, 0.5], ["O", "4e", 0.1508, 0.1862, 0.4472], ["O", "4e", 0.2581, 0.7074, 0.4414], ["O", "4e", 0.3662, 0.0382, 0.2576]], "relaxed_in": "r²SCAN", "starting_structure": "a calculated one from the Materials Project"}, "values": {"electronic_permittivity": 4.61, "refractive_index": 2.15, "principal_refractive_indices": [2.12, 2.161, 2.162], "birefringence": 0.042, "reflectance_below_the_gap": 0.133, "electronic_polarisability_Å3_per_formula_unit": 15.2, "electronic_permittivity_tensor": [[4.65, 0, 0.06], [0, 4.68, 0], [0.06, 0, 4.52]], "born_charges_e": [{"site": "Gd", "mean": 3.95, "tensor": [[4.1, 0.25, 0.16], [0.14, 4.04, 0.07], [-0.08, 0.28, 3.72]]}, {"site": "Zn", "mean": 2.68, "tensor": [[2.61, 0.19, -0.21], [-0.1, 2.77, 0.05], [0.2, 0.09, 2.66]]}, {"site": "Ti", "mean": 5.38, "tensor": [[5.38, 0.16, 0.06], [0.29, 5.42, -0.21], [0.22, -0.05, 5.33]]}, {"site": "O1", "mean": -2.64, "tensor": [[-3.07, 0.45, -0.18], [0.46, -2.61, 0.12], [-0.24, 0.02, -2.24]]}, {"site": "O2", "mean": -2.67, "tensor": [[-2.44, -0.5, -0.33], [-0.5, -3.35, -0.48], [-0.32, -0.46, -2.23]]}, {"site": "O3", "mean": -2.67, "tensor": [[-2.58, 0.34, 0.42], [0.39, -2.17, 0.23], [0.43, 0.24, -3.25]]}]}, "ground_state": {"method": "r²SCAN", "program": "dft", "energy_above_hull_meV_per_atom": 18, "magnetic_order": "antiferromagnetic"}, "run_times": {"this_property": ["HSE06 single point (20 atoms, 12 k-points, spin-polarised): 18 s on 16 vCPUs (AMD EPYC).", "HSE06 DFPT permittivity and Born charges with their ground state (20 atoms, 12 k-points, further k-points of its own for the field's response, spin-polarised): 10 min on 16 vCPUs (Intel Xeon).", "Together these used 2.9 vCPU-hours."]}}